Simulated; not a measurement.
{"formula": "C16H14N2O3", "space_group": "P-1", "property": "spin–orbit splittings at the band edges", "method": {"name": "r²SCAN with spin–orbit coupling", "program": "dft", "known_error": "In our tests on 11 semiconductors with no atom heavier than tellurium, r²SCAN's split-off energies were typically 5% under the measured ones (in Carrier and Wei, arXiv:cond-mat/0403409), while its gaps are usually too narrow, and its spin splittings have had only one test against measurement (Sakano et al., arXiv:1205.3005)."}, "notes": ["The bands, and so the gap, were made self-consistent with spin–orbit coupling, with no atom moved.", "The crystal has an inversion, which with time reversal keeps every level twofold, so no band's spins are split.", "Coordinates of k are in the reciprocal axes of the conventional cell.", "The remaining notes are on the crystal's structure and ground state.", "In a crystal of molecules, the gap in r²SCAN+rVV10 was typically 35 to 45% narrower than by G₀W₀ in our tests."], "structure": {"cell": {"a": 6.096, "b": 6.588, "c": 16.682, "alpha": 92.79, "beta": 99.57, "gamma": 99.15}, "sites": [["C", "2i", -0.0084, 0.2252, 0.2218], ["C", "2i", 0.0072, 0.2714, 0.9047], ["C", "2i", 0.0559, 0.9273, 0.132], ["C", "2i", 0.0808, 0.9879, 0.8208], ["C", "2i", 0.0908, 0.692, 0.4356], ["C", "2i", 0.1055, 0.7015, 0.3536], ["C", "2i", 0.2104, 0.3903, 0.8942], ["C", "2i", 0.2835, 0.1076, 0.8116], ["C", "2i", 0.2947, 0.7227, 0.4886], ["C", "2i", 0.3141, 0.7417, 0.3274], ["C", "2i", 0.3496, 0.3083, 0.8473], ["C", "2i", 0.3442, 0.2436, 0.3193], ["C", "2i", 0.4713, 0.7037, 0.9267], ["C", "2i", 0.4392, 0.2456, 0.4071], ["C", "2i", 0.505, 0.7598, 0.4642], ["C", "2i", 0.5172, 0.7718, 0.3817], ["H", "2i", 0.0475, 0.3234, 0.6918], ["H", "2i", 0.0677, 0.3356, 0.5425], ["H", "2i", 0.0359, 0.2105, 0.3516], ["H", "2i", 0.0962, 0.6641, 0.0571], ["H", "2i", 0.0988, 0.3231, 0.1878], ["H", "2i", 0.1553, 0.7041, 0.7718], ["H", "2i", 0.2143, 0.0183, 0.124], ["H", "2i", 0.3143, 0.749, 0.2627], ["H", "2i", 0.3924, 0.0413, 0.7761], ["H", "2i", 0.3226, 0.1956, 0.6389], ["H", "2i", 0.3882, 0.3734, 0.0493], ["H", "2i", 0.4782, 0.7354, 0.8635], ["H", "2i", 0.5067, 0.399, 0.8382], ["H", "2i", 0.4817, 0.8467, 0.9636], ["O", "2i", 0.2604, 0.582, 0.9333], ["O", "2i", 0.3313, 0.7207, 0.5717], ["O", "2i", 0.4674, 0.2622, 0.2678], ["N", "2i", 0.1186, 0.2227, 0.3039], ["N", "2i", 0.3287, 0.2217, 0.4669]], "relaxed_in": "r²SCAN+rVV10", "starting_structure": "a measured one from the Crystallography Open Database"}, "values": {"r²SCAN_gap_without_the_coupling_eV": 2.83, "r²SCAN_gap_with_the_coupling_eV": 2.83, "valence_top_at": "near k = (0.04, 0.04, −0.29)", "conduction_bottom_at": "near k = (0.08, 0.33, −0.17)", "valence_spin_splitting_meV": 0, "valence_spin_splitting_coefficient_α_eV_Å": 0, "conduction_spin_splitting_meV": 0, "conduction_spin_splitting_coefficient_α_eV_Å": 0}, "ground_state": {"method": "r²SCAN+rVV10", "program": "dft", "energy_above_hull_meV_per_atom": 220, "magnetic_order": "none"}, "notes_on_the_results": {"notes": ["Without the coupling, neither edge is a threefold level that lies clear of the other bands, so no split-off energy is given.", "The remaining notes are on the crystal's structure and ground state.", "Its volume ends 7% smaller than in the measured structure from which it began. The calculation leaves out thermal and zero-point expansion."]}, "run_times": {"this_property": ["r²SCAN single point, 2 runs (70 atoms): 13 s (16 k-points) and 35 s (60 k-points) on 16 vCPUs (Intel Xeon).", "r²SCAN single point with band energies, 2 runs (70 atoms, 16 k-points): 26 s (bands at 38 k-points) and 41 s (bands at 82 k-points) on 16 vCPUs (Intel Xeon).", "r²SCAN+SOC single point with band energies (70 atoms, 16 k-points, with a search for the band edges over many further k-points): 38 s on 16 vCPUs (Intel Xeon).", "Together these used 41 vCPU-minutes."]}}